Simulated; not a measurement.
{"formula": "Rb2CdBr3Cl", "space_group": "Immm", "property": "refractive index and optical absorption", "method": {"name": "r²SCAN+rVV10 by independent particles, moved to HSE06's gap, without excitons, local fields, phonons or spin–orbit coupling", "program": "dft", "known_error": "In our tests on 54 crystals with direct gaps over 1.2 eV, it missed the refractive index measured below the gap by 3% on average, while Abbe numbers were about a quarter too high, and absorption near the edge was often only half the measured."}, "notes": ["The onsets share the error of HSE06's gap. In our tests on 31 oxides and halides of Zn, Cd, Ga, In, Ge, Sn or Sb, HSE06's gap was nearly always narrower than the measured one, by 0.55 eV on average.", "The remaining notes are on the crystal's structure and ground state.", "The gap of a halide in r²SCAN+rVV10 is typically 25 to 35% too narrow, by our tests."], "caution": "Some of these results are doubtful; see the notes after them.", "values": {"refractive_index_at_long_wavelengths": 1.74, "electronic_permittivity": 3.03, "refractive_index_at_589_nm": 1.78, "refractive_index_at_589_nm_by_polarisation": {"along a": 1.75, "along b": 1.79, "along c": 1.79}, "birefringence_at_long_wavelengths": 0.031, "birefringence_at_589_nm": 0.037, "abbe_number": 28, "onset_of_direct_absorption_at_1_per_μm_eV": 4.17, "onset_above_band_gap_eV": 0.36, "onset_of_direct_absorption_at_10_per_μm_eV": 4.87, "direct_absorption_at_589_nm_per_μm": 0, "efficiency_of_an_ideal_solar_cell_0.5_μm_thick_by_direct_absorption_percent": 0.0}, "structure": {"cell": {"a": 5.217, "b": 5.42, "c": 16.896}, "sites": [["Rb", "4i", 0, 0, 0.3622], ["Cd", "2a", 0, 0, 0], ["Br", "2d", 0.5, 0, 0.5], ["Br", "4i", 0, 0, 0.1625], ["Cl", "2b", 0, 0.5, 0.5]], "relaxed_in": "r²SCAN+rVV10", "starting_structure": "a calculated one from the Alexandria database"}, "ground_state": {"method": "r²SCAN+rVV10", "program": "dft", "energy_above_hull_meV_per_atom": 17, "magnetic_order": "none"}, "notes_on_the_results": {"notes": ["Every transition is moved up by 0.65 eV, which makes the least direct gap 4.10 eV, as in HSE06. The band gap in HSE06 is 3.81 eV, and without phonons nothing is absorbed between the two.", "The transition across r²SCAN+rVV10's least direct gap, at Γ, is allowed: its Kane energy 2|p|²/m is 1.36 eV, as a mean over polarisations (1.6 along a, 2.5 along b and 0.00 along c). That is summed over the 2 transitions within about 0.03 eV of the lowest.", "Some polarisation reaches 1 per μm at 4.13 eV, and at 4.26 eV all of them do, a spread of 0.13 eV. By axis, it is first reached at 4.16 eV along a, 4.13 eV along b and 4.26 eV along c.", "Up to 11 eV, the mean ε₂, smoothed by 0.1 eV, has peaks of 1.2 at 5.3 eV, 3.7 at 7.5 eV, 3.9 at 9.0 eV and 3.8 at 9.8 eV.", "Spin–orbit coupling, which is left out, narrows the band gap by 0.06 eV, and may move the onsets by as much."]}, "run_times": {"this_property": ["HSE06 single point with band energies (7 atoms, 32 k-points, bands at 3 k-points): 10 s on 16 vCPUs (Intel Xeon).", "r²SCAN+rVV10 single point with independent-particle optics (7 atoms, 72 k-points, 75 bands, k·p interpolation between the k-points): 43 s on 4 vCPUs (Intel Xeon).", "r²SCAN+rVV10 single point with independent-particle optics (7 atoms, 72 k-points, 1 k-point for the optics, 18 empty bands): 24 s on 4 vCPUs (Intel Xeon).", "Together these used 7.1 vCPU-minutes."]}}